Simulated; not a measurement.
{"material": "IrSn on 6H-SiC(0001)", "family": "contacts to silicon carbide", "design": {"semiconductor": "6H-SiC", "face": "(0001)", "contact": "IrSn"}, "name": "IrSn on 6H-SiC(0001)", "semiconductor": "6H-SiC", "semiconductor_face": "(0001)", "contact": "IrSn", "contact_structure": "relaxed from COD 1522618", "contact_space_group": "P6_3/mmc", "spin": "none, so any magnetic order is left out", "terminating_element": null, "segregated_element": null, "method": "Periodic cells of alternating semiconductor and contact, each with two interfaces and its own orientation of the contact, which takes the strain. The learned potential PET-MAD chose each cell's endings and arrangement. Our DFT code then relaxed all but the semiconductor's middle in r²SCAN (PAW, 480 eV). A barrier joins r²SCAN's Fermi level to the bulk's HSE06 band edges through the electrostatic potential in that middle, with spin–orbit coupling in the valence edge. It is the named face's, and the interface energy is the mean of that face's and the opposite one's. The interface energy is against the bulk semiconductor and the strained contact, whose strain energy is the learned potential's, at the chemical potentials given, which are in the middle of any range that is left free, and against the pure element for any added atoms. That with no reservoir has each cell at the potentials that favour it least, of those that the two crystals allow. A relaxation has settled once its forces are under 0.12 eV/Å and the next step promises under 0.03 eV, or once they are under 0.35 eV/Å and two steps have gained under 0.03 eV.", "check_against_measurements": {"summary": "This method failed its comparison with measurements on such contacts. Against 8 published barriers of cleanly laid or reacted contacts on bare 6H-SiC, it was 0.39 eV off (root mean square), and 0.18 eV too high on average. Seven more, on oxygen-covered 3C-SiC, were 0.71 eV too low. Over all 15, the difference between two contacts was 0.51 eV off, which is worse than the 0.41 eV of predicting none, and had the right sign in only 12 of 23 pairs that differ by 0.2 eV or more. Most compounds, and interface energies, are unchecked. The calculated gaps are 0.11 to 0.14 eV under the measured ones in Hara's thesis (Kyoto University). So these values are this method's, and aren't known to be a real contact's.", "properties": {}}, "notes": ["with one cell, the barrier is that of the arrangement found, and another search could give a different one", "on this polar face the barrier is rough, as the potential's slope in the semiconductor's middle is followed in a straight line to the face", "every interface is clean and at 0 K; the search lets the outer 3 to 4 Å of each crystal mix, which for a reactive metal can take up most or all of the contact, as that may be only 11 Å thick", "the search is short and can miss the lowest arrangement, and the barriers have no image lowering or band bending", "the k-mesh is shifted to leave out the zone's centre, so states at a band's very edge aren't sampled; a negative barrier means that the Fermi level lies in the band, and its size is rough", "VASP supplied the band edges' small steps from the k-mesh to the true extrema, and the spin–orbit shift", "the search could add or remove outer atoms, so the element that meets the contact needn't be the one that usually ends this face"], "electron_barrier_eV": 0.63, "hole_barrier_eV": 2.28, "hse06_band_gap_eV": 2.91, "interface_energy_J_per_m2": 1.25, "interface_energy_with_no_reservoir_J_per_m2": 1.83, "values_are": "means over the cells", "cells_without_a_result": 0, "barrier_standard_error_eV": 0.27, "barrier_standard_error_is": "from the 0.27 eV by which such a contact's cells usually scatter", "chemical_potentials_against_the_elements_eV": {"Si": -0.36, "C": -0.36, "Ir": -0.32, "Sn": -0.32}, "cells": [{"contact_face": "(0001)", "contact_strains_percent": [2.0, 2.0], "area_angstrom2": 57.4, "formula": "C55Ir24Si63Sn20", "electron_barrier_eV": 0.63, "hole_barrier_eV": 2.28, "interface_energy_J_per_m2": 1.25, "rough_electron_barrier_at_the_opposite_face_eV": 1.71, "k_mesh": [4, 4, 1], "largest_force_eV_per_angstrom": 0.067, "relaxation_settled": true, "thickest_mixed_layer_angstrom": 0.0, "contact_atoms": 44, "contact_atoms_over_3.6_angstrom_from_the_semiconductors": 28, "structure_from_the_learned_potential": {"lattice_angstrom": [[-1.538, 7.993, 0.0], [-6.153, -5.329, 0.0], [-2.889, 0.685, 37.17]], "species": ["Ir", "Ir", "Ir", "Ir", "Sn", "Sn", "Sn", "Sn", "Ir", "Ir", "Ir", "Ir", "Ir", "Si", "Si", "Si", "Si", "Si", "Si", "Si", "C", "C", "C", "C", "C", "C", "C", "Si", "Si", "Si", "Si", "Si", "Si", "Si", "C", "C", "C", "C", "C", "C", "C", "Si", "Si", "Si", "Si", "Si", "Si", "Si", "C", "C", "C", "C", "C", "C", "C", "Si", "Si", "Si", "Si", "Si", "Si", "Si", "C", "C", "C", "C", "C", "C", "C", "Si", "Si", "Si", "Si", "Si", "Si", "Si", "C", "C", "C", "C", "C", "C", "C", "Si", "Si", "Si", "Si", "Si", "Si", "Si", "C", "C", "C", "C", "C", "C", "C", "Si", "Si", "Si", "Si", "Si", "Si", "Si", "C", "C", "C", "C", "C", "C", "C", "Si", "Si", "Si", "Si", "Si", "Si", "Si", "C", "C", "C", "C", "C", "C", "Si", "Si", "Si", "Si", "Si", "Si", "Si", "Ir", "Ir", "Ir", "Sn", "Sn", "Sn", "Sn", "Ir", "Ir", "Ir", "Ir", "Sn", "Sn", "Sn", "Sn", "Ir", "Ir", "Ir", "Ir", "Sn", "Sn", "Sn", "Sn", "Ir", "Ir", "Ir", "Ir", "Sn", "Sn", "Sn", "Sn"], "cartesian_positions_angstrom": [[-6.174, -1.802, -14.087], [-6.79, 2.235, -14.039], [-3.173, 0.893, -14.08], [-3.842, 4.645, -14.001], [-1.532, -0.955, -13.17], [-4.624, -3.514, -12.745], [-2.249, 2.946, -12.689], [-5.424, 0.404, -12.721], [-4.636, 2.694, -11.299], [-6.148, -1.786, -11.292], [-7.518, 2.504, -11.162], [-3.018, 0.265, -11.188], [-3.258, 5.213, -11.146], [-5.736, -3.56, -9.79], [-4.816, -0.517, -9.802], [-1.726, 4.061, -9.775], [-1.551, -0.901, -9.762], [-4.872, 4.443, -9.7], [-6.015, 1.557, -9.705], [-2.974, 2.013, -9.698], [-6.145, -3.551, -7.904], [-4.622, -0.882, -7.91], [-1.536, 4.43, -7.897], [-1.543, -0.889, -7.881], [-4.609, 4.431, -7.829], [-3.094, 1.775, -7.827], [-6.149, 1.787, -7.831], [-3.067, 5.32, -7.254], [-3.09, -0.005, -7.254], [-6.153, -5.319, -7.257], [-1.529, 2.657, -7.243], [-4.617, -2.652, -7.247], [-6.16, -0.007, -7.246], [-4.619, 2.665, -7.198], [-4.618, -2.658, -5.349], [-6.158, -0.004, -5.348], [-3.081, -0.005, -5.354], [-4.617, 2.665, -5.319], [-0.004, 0.004, -5.355], [-1.534, 2.661, -5.347], [-3.072, 5.328, -5.354], [-6.152, -3.552, -4.719], [-1.538, 4.438, -4.72], [-4.618, -0.887, -4.719], [-6.16, 1.774, -4.719], [-1.539, -0.888, -4.724], [-3.074, 1.772, -4.719], [-4.615, 4.447, -4.719], [-6.153, -3.553, -2.831], [-1.538, 4.441, -2.831], [-4.615, -0.888, -2.831], [-6.153, 1.776, -2.831], [-1.538, -0.888, -2.831], [-3.077, 1.776, -2.831], [-4.615, 4.441, -2.831], [-1.538, 0.888, -2.204], [-3.077, 3.553, -2.204], [-6.153, -1.776, -2.204], [-1.538, 6.217, -2.204], [-3.077, -1.776, -2.204], [-4.615, 0.888, -2.204], [-6.153, 3.553, -2.204], [-1.538, 0.888, -0.317], [-3.077, 3.553, -0.317], [-6.153, -1.776, -0.317], [-1.538, 6.217, -0.317], [-3.077, -1.776, -0.317], [-4.615, 0.888, -0.317], [-6.153, 3.553, -0.317], [-4.615, -2.664, 0.314], [-6.153, 0.0, 0.314], [-3.077, 0.0, 0.314], [-4.615, 2.664, 0.314], [0.0, 0.0, 0.314], [-1.538, 2.664, 0.314], [-3.077, 5.329, 0.314], [-4.615, -2.664, 2.206], [-6.153, 0.0, 2.206], [-3.077, 0.0, 2.206], [-4.615, 2.664, 2.206], [0.0, 0.0, 2.206], [-1.538, 2.664, 2.206], [-3.077, 5.329, 2.206], [-1.538, 0.888, 2.831], [-3.077, 3.553, 2.831], [-6.153, -1.776, 2.831], [-1.538, 6.217, 2.831], [-3.077, -1.776, 2.831], [-4.615, 0.888, 2.831], [-6.153, 3.553, 2.831], [-1.535, 0.894, 4.733], [-3.07, 3.544, 4.713], [-6.151, -1.771, 4.731], [-1.544, 6.22, 4.724], [-3.077, -1.775, 4.724], [-4.615, 0.884, 4.732], [-6.156, 3.551, 4.72], [-6.145, -3.543, 5.357], [-1.543, 4.444, 5.338], [-4.611, -0.894, 5.362], [-6.157, 1.775, 5.34], [-1.544, -0.882, 5.347], [-3.079, 1.774, 5.35], [-4.61, 4.434, 5.315], [-4.586, 4.414, 7.179], [-1.549, 4.451, 7.233], [-6.164, 1.774, 7.237], [-1.555, -0.876, 7.253], [-3.082, 1.779, 7.259], [-6.138, -3.534, 7.268], [-4.611, -0.902, 7.292], [-6.171, -0.004, 7.847], [-3.1, 5.33, 7.846], [-6.161, -5.309, 7.853], [-4.635, 2.668, 7.859], [-3.089, 0.016, 7.885], [-1.537, 2.681, 7.867], [-4.542, -2.713, 7.909], [-6.242, -0.02, 9.717], [-0.067, 0.013, 9.728], [-1.637, 2.717, 9.742], [-3.258, 5.336, 9.776], [-4.756, 2.752, 9.804], [-3.2, 0.033, 9.84], [-5.066, 4.646, 10.132], [-1.58, -0.891, 10.314], [-1.682, 4.472, 10.34], [-3.183, 1.901, 10.367], [-6.258, 1.802, 10.376], [-4.728, -0.82, 10.522], [-0.425, 1.604, 10.73], [-4.917, -2.623, 11.933], [-6.461, 0.162, 11.99], [-2.288, 0.506, 12.014], [-2.349, 6.463, 13.363], [-1.281, 2.663, 13.379], [-5.145, 3.633, 13.543], [-4.368, -0.326, 13.631], [-6.12, 1.375, 14.631], [-2.061, 0.375, 14.726], [-2.859, 4.243, 14.75], [-5.172, -2.554, 14.778], [-5.944, -4.743, 16.169], [-2.865, -1.956, 16.158], [-6.714, -0.76, 16.249], [-3.73, 1.995, 16.12], [-2.12, 0.245, 17.529], [-5.16, -2.534, 17.556], [-2.916, 4.193, 17.505], [-5.97, 1.508, 17.496], [-1.343, 2.443, 18.928], [-4.415, -0.273, 18.866], [-2.148, 6.425, 18.9], [-5.185, 3.713, 18.962], [-2.159, 0.208, 20.324], [-5.178, -2.438, 20.347], [-2.885, 4.207, 20.304], [-5.958, 1.464, 20.286], [-5.959, -4.703, 21.536], [-2.879, -2.007, 21.697], [-6.738, -0.733, 21.718], [-3.672, 1.992, 21.684]]}, "structure_relaxed_in_r2scan": {"lattice_angstrom": [[-1.538, 7.993, 0.0], [-6.153, -5.329, 0.0], [-2.934, 0.68, 37.137]], "species": ["Ir", "Ir", "Ir", "Ir", "Sn", "Sn", "Sn", "Sn", "Ir", "Ir", "Ir", "Ir", "Ir", "Si", "Si", "Si", "Si", "Si", "Si", "Si", "C", "C", "C", "C", "C", "C", "C", "Si", "Si", "Si", "Si", "Si", "Si", "Si", "C", "C", "C", "C", "C", "C", "C", "Si", "Si", "Si", "Si", "Si", "Si", "Si", "C", "C", "C", "C", "C", "C", "C", "Si", "Si", "Si", "Si", "Si", "Si", "Si", "C", "C", "C", "C", "C", "C", "C", "Si", "Si", "Si", "Si", "Si", "Si", "Si", "C", "C", "C", "C", "C", "C", "C", "Si", "Si", "Si", "Si", "Si", "Si", "Si", "C", "C", "C", "C", "C", "C", "C", "Si", "Si", "Si", "Si", "Si", "Si", "Si", "C", "C", "C", "C", "C", "C", "C", "Si", "Si", "Si", "Si", "Si", "Si", "Si", "C", "C", "C", "C", "C", "C", "Si", "Si", "Si", "Si", "Si", "Si", "Si", "Ir", "Ir", "Ir", "Sn", "Sn", "Sn", "Sn", "Ir", "Ir", "Ir", "Ir", "Sn", "Sn", "Sn", "Sn", "Ir", "Ir", "Ir", "Ir", "Sn", "Sn", "Sn", "Sn", "Ir", "Ir", "Ir", "Ir", "Sn", "Sn", "Sn", "Sn"], "cartesian_positions_angstrom": [[-6.16, -1.811, -14.092], [-6.789, 2.243, -14.042], [-3.138, 0.886, -14.076], [-3.802, 4.697, -14.056], [-1.509, -0.948, -13.163], [-4.57, -3.518, -12.751], [-2.27, 2.982, -12.709], [-5.397, 0.4, -12.75], [-4.638, 2.673, -11.255], [-6.151, -1.799, -11.32], [-7.525, 2.549, -11.146], [-3.03, 0.249, -11.18], [-3.253, 5.208, -11.145], [-5.707, -3.52, -9.767], [-4.862, -0.515, -9.797], [-1.717, 4.029, -9.776], [-1.551, -0.896, -9.763], [-4.874, 4.446, -9.683], [-6.031, 1.55, -9.684], [-2.957, 2.003, -9.681], [-6.146, -3.542, -7.894], [-4.627, -0.884, -7.908], [-1.532, 4.426, -7.899], [-1.542, -0.89, -7.888], [-4.604, 4.426, -7.823], [-3.097, 1.774, -7.822], [-6.149, 1.792, -7.824], [-3.062, 5.318, -7.26], [-3.094, -0.008, -7.26], [-6.154, -5.314, -7.26], [-1.532, 2.661, -7.238], [-4.616, -2.654, -7.242], [-6.158, -0.006, -7.244], [-4.617, 2.664, -7.196], [-4.615, -2.657, -5.343], [-6.158, -0.004, -5.344], [-3.08, -0.007, -5.354], [-4.616, 2.664, -5.317], [-0.005, 0.005, -5.354], [-1.534, 2.661, -5.341], [-3.069, 5.329, -5.354], [-6.151, -3.552, -4.722], [-1.538, 4.438, -4.722], [-4.617, -0.887, -4.721], [-6.16, 1.775, -4.722], [-1.539, -0.888, -4.728], [-3.074, 1.771, -4.721], [-4.612, 4.446, -4.722], [-6.153, -3.553, -2.831], [-1.538, 4.441, -2.831], [-4.615, -0.888, -2.831], [-6.153, 1.776, -2.831], [-1.538, -0.888, -2.831], [-3.077, 1.776, -2.831], [-4.615, 4.441, -2.831], [-1.538, 0.888, -2.204], [-3.077, 3.553, -2.204], [-6.153, -1.776, -2.204], [-1.538, 6.217, -2.204], [-3.077, -1.776, -2.204], [-4.615, 0.888, -2.204], [-6.153, 3.553, -2.204], [-1.538, 0.888, -0.317], [-3.077, 3.553, -0.317], [-6.153, -1.776, -0.317], [-1.538, 6.217, -0.317], [-3.077, -1.776, -0.317], [-4.615, 0.888, -0.317], [-6.153, 3.553, -0.317], [-4.615, -2.664, 0.314], [-6.153, 0.0, 0.314], [-3.077, 0.0, 0.314], [-4.615, 2.664, 0.314], [0.0, 0.0, 0.314], [-1.538, 2.664, 0.314], [-3.077, 5.329, 0.314], [-4.615, -2.664, 2.206], [-6.153, 0.0, 2.206], [-3.077, 0.0, 2.206], [-4.615, 2.664, 2.206], [0.0, 0.0, 2.206], [-1.538, 2.664, 2.206], [-3.077, 5.329, 2.206], [-1.538, 0.888, 2.831], [-3.077, 3.553, 2.831], [-6.153, -1.776, 2.831], [-1.538, 6.217, 2.831], [-3.077, -1.776, 2.831], [-4.615, 0.888, 2.831], [-6.153, 3.553, 2.831], [-1.532, 0.894, 4.733], [-3.066, 3.544, 4.71], [-6.146, -1.771, 4.733], [-1.541, 6.22, 4.724], [-3.072, -1.775, 4.723], [-4.613, 0.884, 4.731], [-6.152, 3.553, 4.72], [-6.142, -3.543, 5.362], [-1.539, 4.444, 5.339], [-4.605, -0.893, 5.367], [-6.153, 1.777, 5.341], [-1.54, -0.882, 5.35], [-3.074, 1.774, 5.351], [-4.601, 4.432, 5.314], [-4.577, 4.415, 7.167], [-1.542, 4.45, 7.232], [-6.158, 1.776, 7.234], [-1.549, -0.878, 7.253], [-3.074, 1.779, 7.257], [-6.136, -3.535, 7.268], [-4.6, -0.896, 7.295], [-6.162, -0.002, 7.851], [-3.095, 5.326, 7.845], [-6.159, -5.308, 7.858], [-4.626, 2.672, 7.856], [-3.077, 0.02, 7.901], [-1.534, 2.681, 7.875], [-4.529, -2.717, 7.912], [-6.241, -0.013, 9.729], [-0.075, 0.019, 9.729], [-1.64, 2.714, 9.753], [-3.255, 5.329, 9.773], [-4.764, 2.769, 9.792], [-3.199, 0.035, 9.851], [-5.076, 4.66, 10.145], [-1.561, -0.915, 10.347], [-1.672, 4.471, 10.336], [-3.202, 1.922, 10.397], [-6.262, 1.82, 10.352], [-4.721, -0.78, 10.584], [-0.458, 1.593, 10.774], [-4.926, -2.617, 11.942], [-6.448, 0.21, 11.979], [-2.339, 0.467, 11.984], [-2.391, 6.456, 13.335], [-1.348, 2.597, 13.373], [-5.184, 3.655, 13.588], [-4.378, -0.297, 13.66], [-6.162, 1.39, 14.605], [-2.055, 0.358, 14.737], [-2.884, 4.23, 14.732], [-5.25, -2.53, 14.761], [-5.961, -4.741, 16.208], [-2.907, -1.99, 16.106], [-6.762, -0.75, 16.245], [-3.75, 1.972, 16.094], [-2.159, 0.195, 17.518], [-5.169, -2.508, 17.526], [-2.977, 4.181, 17.489], [-5.969, 1.51, 17.49], [-1.372, 2.442, 18.858], [-4.428, -0.255, 18.885], [-2.157, 6.424, 18.878], [-5.214, 3.731, 18.962], [-2.16, 0.208, 20.296], [-5.222, -2.434, 20.282], [-2.892, 4.197, 20.253], [-5.98, 1.46, 20.263], [-5.973, -4.708, 21.524], [-2.898, -2.026, 21.633], [-6.775, -0.74, 21.695], [-3.691, 1.986, 21.647]]}}], "notes_on_the_results": {"notes": ["the search could add or remove atoms at the chemical potentials given, as if from a reservoir, and the interface energy includes what that gained; had the two crystals been their only source, with pure elements left over, the same cells would give 1.83 J/m², or less if those elements reacted in turn"]}, "run_times": ["structure search with the learned potential PET-MAD (162 atoms): 924 s on 16 vCPUs (AMD EPYC).", "r²SCAN relaxation in our DFT code (162 atoms): 124 s on 16 vCPUs (AMD EPYC).", "r²SCAN single point in our DFT code (162 atoms): 490 s on 16 vCPUs (AMD EPYC)."]}